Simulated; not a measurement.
{"material": "amorphous Ti₀.₆Ta₀.₄O₁.₈₉N₀.₂₁ on GaN", "family": "amorphous insulators on GaN and silicon carbide", "design": {"channel": "GaN", "host": "Ti", "guest": "Ta", "share": 0.4, "nitrogen": 0.1}, "what": "one periodic stack of amorphous Ti₀.₆Ta₀.₄O₁.₈₉N₀.₂₁ and GaN(0001), with two interfaces", "formula": "Ga120Ta14Ti21H18N128O74", "method": "Quenched from the melt with the learned potential PET-MAD, and partly relaxed in r²SCAN with the channel's inner planes held. The barriers use this stack's line-up, HSE06 edges for the channel, and dielectric-dependent PBE0 edges for the vibrating glass. The channel is two mirrored halves, whose backs are capped with hydrogen and face each other across a gap.", "check_against_measurements": {"summary": "Barriers for holes were compared with 18 photoemission values from three groups, mostly of simple oxides on GaN. A change of insulator within one group's values was 0.63 eV off, against 1.03 eV for predicting no change, but among the metal oxides alone it was hardly better than predicting no change. Barriers for electrons failed the same check (1.6 eV off, no better than no change), and oxynitrides, the interface's own dipole and the other properties are unchecked.", "properties": {"barrier for holes": {"bar": "missed, with an error in a change of 0.63 eV, where 0.5 was allowed and predicting no change gives 1.03", "least_change_taken_as_resolved": "0.65 eV"}}, "failed": {"barrier for electrons": "an error in a change of 1.63 eV, against a bar of 0.50 and 1.60 for predicting no change"}}, "known_limit": "Against 12 measured cases on GaN and SiC, ten of this method's conduction edges were within about 0.8 eV, as often high as low. MgO's was about 3 eV too low, and that of an oxide of Al and Ti 1.5 eV too high. So a change in the barrier for electrons between insulators was no better than predicting none.", "caveats": ["By our own rule, a cell is partly crystallised if its cations' strongest Bragg peak is over half a perfect crystal's. Glassy ones have 0.15 to 0.4 of it, and some lie between.", "The hybrid's gaps of these glasses can miss those of real films by about 2 eV either way. Silica's is 9.9 eV against a measured 8.9 (Afanas'ev and Stesmans, 2000), and MgO's barriers on GaN are 2.3 eV for holes and 0.1 for electrons, against a measured 1.2 and 2.8 (Supardan and colleagues, 2019)."], "against_photoemission": "This very pair wasn't compared. In the check's TiO₂ on GaN, the insulator's conduction edge over the channel's valence edge is 0.53 eV above one group's measured value, and the barrier for holes is 0.34 eV above one group's measured value. Nitrogen moves the valence edge, and this design may miss by another amount.", "quench_ps": 13.8, "partly_crystallised": false, "strongest_bragg_peak_of_the_cations": 0.224, "barriers_ev": {"electrons": 0.866, "holes": 0.331}, "r2scan_gap_at_one_k_point_ev": 2.317, "largest_force_left_ev_angstrom": 0.087, "structure_from_learned_potential": {"lattice_angstrom": [[9.567, 5.524, 0.0], [-9.567, 5.524, 0.0], [0.0, 0.0, 45.871]], "sites_fractional": [["Ga", 0.0004, 0.5078, 0.6142], ["Ga", 0.1681, 0.836, 0.6105], ["Ga", 0.999, 0.0019, 0.6095], ["Ga", 0.168, 0.3384, 0.6115], ["Ga", 0.3406, 0.6712, 0.613], ["Ga", 0.3321, 0.1649, 0.611], ["Ga", 0.5016, 0.5, 0.612], ["Ga", 0.6691, 0.8407, 0.6097], ["Ga", 0.4974, 0.002, 0.6109], ["Ga", 0.6673, 0.3348, 0.6107], ["Ga", 0.8318, 0.6698, 0.6097], ["Ga", 0.8355, 0.1721, 0.6108], ["N", 0.1724, 0.6698, 0.5987], ["N", 0.3325, 0.0011, 0.5966], ["N", 0.1679, 0.1703, 0.598], ["N", 0.3375, 0.5037, 0.5983], ["N", 0.5011, 0.838, 0.5969], ["N", 0.4985, 0.333, 0.5973], ["N", 0.6641, 0.6697, 0.5976], ["N", 0.8349, 0.0058, 0.5958], ["N", 0.666, 0.1673, 0.5978], ["N", 0.8317, 0.502, 0.5974], ["N", 0.0007, 0.8349, 0.5969], ["N", 0.0016, 0.3417, 0.5985], ["Ga", 0.1676, 0.6665, 0.5558], ["Ga", 0.3333, 0.0001, 0.5545], ["Ga", 0.1673, 0.1675, 0.5551], ["Ga", 0.3344, 0.501, 0.5555], ["Ga", 0.4995, 0.8336, 0.5548], ["Ga", 0.4998, 0.3334, 0.555], ["Ga", 0.6658, 0.6667, 0.5549], ["Ga", 0.8333, 0.0008, 0.5542], ["Ga", 0.6664, 0.1663, 0.555], ["Ga", 0.8336, 0.5, 0.555], ["Ga", 0.0003, 0.8335, 0.5545], ["Ga", 0.0003, 0.3351, 0.5555], ["N", 0.0, 0.5, 0.5411], ["N", 0.1667, 0.8333, 0.5411], ["N", 0.0, 0.0, 0.5411], ["N", 0.1667, 0.3333, 0.5411], ["N", 0.3333, 0.6667, 0.5411], ["N", 0.3333, 0.1667, 0.5411], ["N", 0.5, 0.5, 0.5411], ["N", 0.6667, 0.8333, 0.5411], ["N", 0.5, 0.0, 0.5411], ["N", 0.6667, 0.3333, 0.5411], ["N", 0.8333, 0.6667, 0.5411], ["N", 0.8333, 0.1667, 0.5411], ["Ga", 0.0, 0.5, 0.4984], ["Ga", 0.1667, 0.8333, 0.4984], ["Ga", 0.0, 0.0, 0.4984], ["Ga", 0.1667, 0.3333, 0.4984], ["Ga", 0.3333, 0.6667, 0.4984], ["Ga", 0.3333, 0.1667, 0.4984], ["Ga", 0.5, 0.5, 0.4984], ["Ga", 0.6667, 0.8333, 0.4984], ["Ga", 0.5, 0.0, 0.4984], ["Ga", 0.6667, 0.3333, 0.4984], ["Ga", 0.8333, 0.6667, 0.4984], ["Ga", 0.8333, 0.1667, 0.4984], ["N", 0.1667, 0.6667, 0.4845], ["N", 0.3333, 1.0, 0.4845], ["N", 0.1667, 0.1667, 0.4845], ["N", 0.3333, 0.5, 0.4845], ["N", 0.5, 0.8333, 0.4845], ["N", 0.5, 0.3333, 0.4845], ["N", 0.6667, 0.6667, 0.4845], ["N", 0.8333, 1.0, 0.4845], ["N", 0.6667, 0.1667, 0.4845], ["N", 0.8333, 0.5, 0.4845], ["N", 0.0, 0.8333, 0.4845], ["N", 1.0, 0.3333, 0.4845], ["Ga", 0.1667, 0.6667, 0.4418], ["Ga", 0.3333, 1.0, 0.4418], ["Ga", 0.1667, 0.1667, 0.4418], ["Ga", 0.3333, 0.5, 0.4418], ["Ga", 0.5, 0.8333, 0.4418], ["Ga", 0.5, 0.3333, 0.4418], ["Ga", 0.6667, 0.6667, 0.4418], ["Ga", 0.8333, 1.0, 0.4418], ["Ga", 0.6667, 0.1667, 0.4418], ["Ga", 0.8333, 0.5, 0.4418], ["Ga", 0.0, 0.8333, 0.4418], ["Ga", 1.0, 0.3333, 0.4418], ["N", 0.0, 0.5, 0.4278], ["N", 0.1667, 0.8333, 0.4278], ["N", 0.0, 0.0, 0.4278], ["N", 0.1667, 0.3333, 0.4278], ["N", 0.3333, 0.6667, 0.4278], ["N", 0.3333, 0.1667, 0.4278], ["N", 0.5, 0.5, 0.4278], ["N", 0.6667, 0.8333, 0.4278], ["N", 0.5, 0.0, 0.4278], ["N", 0.6667, 0.3333, 0.4278], ["N", 0.8333, 0.6667, 0.4278], ["N", 0.8333, 0.1667, 0.4278], ["Ga", 0.0, 0.5, 0.3852], ["Ga", 0.1667, 0.8333, 0.3852], ["Ga", 0.0, 0.0, 0.3852], ["Ga", 0.1667, 0.3333, 0.3852], ["Ga", 0.3333, 0.6667, 0.3852], ["Ga", 0.3333, 0.1667, 0.3852], ["Ga", 0.5, 0.5, 0.3852], ["Ga", 0.6667, 0.8333, 0.3852], ["Ga", 0.5, 0.0, 0.3852], ["Ga", 0.6667, 0.3333, 0.3852], ["Ga", 0.8333, 0.6667, 0.3852], ["Ga", 0.8333, 0.1667, 0.3852], ["N", 0.1667, 0.6667, 0.3712], ["N", 0.3333, 1.0, 0.3712], ["N", 0.1667, 0.1667, 0.3712], ["N", 0.3333, 0.5, 0.3712], ["N", 0.5, 0.8333, 0.3712], ["N", 0.5, 0.3333, 0.3712], ["N", 0.6667, 0.6667, 0.3712], ["N", 0.8333, 1.0, 0.3712], ["N", 0.6667, 0.1667, 0.3712], ["N", 0.8333, 0.5, 0.3712], ["N", 0.0, 0.8333, 0.3712], ["N", 1.0, 0.3333, 0.3712], ["H", 0.3333, 1.0, 0.349], ["H", 0.1667, 0.1667, 0.349], ["H", 0.3333, 0.5, 0.349], ["H", 0.5, 0.8333, 0.349], ["H", 0.6667, 0.6667, 0.349], ["H", 0.6667, 0.1667, 0.349], ["H", 0.8333, 0.5, 0.349], ["H", 0.0, 0.8333, 0.349], ["H", 1.0, 0.3333, 0.349], ["Ga", 0.0014, 0.5038, 0.9987], ["Ga", 0.164, 0.8327, 0.9997], ["Ga", 0.9996, 0.9985, 0.0019], ["Ga", 0.1653, 0.3331, 0.0068], ["Ga", 0.3303, 0.6695, 0.999], ["Ga", 0.3349, 0.1686, 0.9999], ["Ga", 0.5021, 0.4996, 0.0002], ["Ga", 0.6598, 0.8288, 0.0016], ["Ga", 0.4977, 0.9975, 0.9995], ["Ga", 0.6662, 0.3334, 0.0003], ["Ga", 0.8321, 0.6684, 0.9998], ["Ga", 0.8302, 0.1591, 0.9976], ["N", 0.1655, 0.6674, 0.0145], ["N", 0.3313, 0.0004, 0.0132], ["N", 0.1676, 0.168, 0.0148], ["N", 0.3336, 0.5017, 0.0128], ["N", 0.4955, 0.8317, 0.0152], ["N", 0.5001, 0.3341, 0.015], ["N", 0.6652, 0.6646, 0.0149], ["N", 0.8303, 0.9958, 0.0139], ["N", 0.6676, 0.1653, 0.0127], ["N", 0.834, 0.5012, 0.013], ["N", 0.9986, 0.8314, 0.0151], ["N", 0.9955, 0.3309, 0.0125], ["Ga", 0.1667, 0.6671, 0.0564], ["Ga", 0.3331, 0.9996, 0.0561], ["Ga", 0.1674, 0.1656, 0.0576], ["Ga", 0.3356, 0.5025, 0.0569], ["Ga", 0.4992, 0.8333, 0.0569], ["Ga", 0.5003, 0.3336, 0.0568], ["Ga", 0.6672, 0.6666, 0.0569], ["Ga", 0.8327, 0.9995, 0.0565], ["Ga", 0.6666, 0.1661, 0.0558], ["Ga", 0.8335, 0.5007, 0.056], ["Ga", 0.9999, 0.8322, 0.0569], ["Ga", 0.9972, 0.333, 0.0566], ["N", 0.0, 0.5, 0.0706], ["N", 0.1667, 0.8333, 0.0706], ["N", 0.0, 0.0, 0.0706], ["N", 0.1667, 0.3333, 0.0706], ["N", 0.3333, 0.6667, 0.0706], ["N", 0.3333, 0.1667, 0.0706], ["N", 0.5, 0.5, 0.0706], ["N", 0.6667, 0.8333, 0.0706], ["N", 0.5, 0.0, 0.0706], ["N", 0.6667, 0.3333, 0.0706], ["N", 0.8333, 0.6667, 0.0706], ["N", 0.8333, 0.1667, 0.0706], ["Ga", 0.0, 0.5, 0.1132], ["Ga", 0.1667, 0.8333, 0.1132], ["Ga", 0.0, 0.0, 0.1132], ["Ga", 0.1667, 0.3333, 0.1132], ["Ga", 0.3333, 0.6667, 0.1132], ["Ga", 0.3333, 0.1667, 0.1132], ["Ga", 0.5, 0.5, 0.1132], ["Ga", 0.6667, 0.8333, 0.1132], ["Ga", 0.5, 0.0, 0.1132], ["Ga", 0.6667, 0.3333, 0.1132], ["Ga", 0.8333, 0.6667, 0.1132], ["Ga", 0.8333, 0.1667, 0.1132], ["N", 0.1667, 0.6667, 0.1272], ["N", 0.3333, 1.0, 0.1272], ["N", 0.1667, 0.1667, 0.1272], ["N", 0.3333, 0.5, 0.1272], ["N", 0.5, 0.8333, 0.1272], ["N", 0.5, 0.3333, 0.1272], ["N", 0.6667, 0.6667, 0.1272], ["N", 0.8333, 1.0, 0.1272], ["N", 0.6667, 0.1667, 0.1272], ["N", 0.8333, 0.5, 0.1272], ["N", 0.0, 0.8333, 0.1272], ["N", 1.0, 0.3333, 0.1272], ["Ga", 0.1667, 0.6667, 0.1699], ["Ga", 0.3333, 1.0, 0.1699], ["Ga", 0.1667, 0.1667, 0.1699], ["Ga", 0.3333, 0.5, 0.1699], ["Ga", 0.5, 0.8333, 0.1699], ["Ga", 0.5, 0.3333, 0.1699], ["Ga", 0.6667, 0.6667, 0.1699], ["Ga", 0.8333, 1.0, 0.1699], ["Ga", 0.6667, 0.1667, 0.1699], ["Ga", 0.8333, 0.5, 0.1699], ["Ga", 0.0, 0.8333, 0.1699], ["Ga", 1.0, 0.3333, 0.1699], ["N", 0.0, 0.5, 0.1838], ["N", 0.1667, 0.8333, 0.1838], ["N", 0.0, 0.0, 0.1838], ["N", 0.1667, 0.3333, 0.1838], ["N", 0.3333, 0.6667, 0.1838], ["N", 0.3333, 0.1667, 0.1838], ["N", 0.5, 0.5, 0.1838], ["N", 0.6667, 0.8333, 0.1838], ["N", 0.5, 0.0, 0.1838], ["N", 0.6667, 0.3333, 0.1838], ["N", 0.8333, 0.6667, 0.1838], ["N", 0.8333, 0.1667, 0.1838], ["Ga", 0.0, 0.5, 0.2265], ["Ga", 0.1667, 0.8333, 0.2265], ["Ga", 0.0, 0.0, 0.2265], ["Ga", 0.1667, 0.3333, 0.2265], ["Ga", 0.3333, 0.6667, 0.2265], ["Ga", 0.3333, 0.1667, 0.2265], ["Ga", 0.5, 0.5, 0.2265], ["Ga", 0.6667, 0.8333, 0.2265], ["Ga", 0.5, 0.0, 0.2265], ["Ga", 0.6667, 0.3333, 0.2265], ["Ga", 0.8333, 0.6667, 0.2265], ["Ga", 0.8333, 0.1667, 0.2265], ["N", 0.1667, 0.6667, 0.2404], ["N", 0.3333, 1.0, 0.2404], ["N", 0.1667, 0.1667, 0.2404], ["N", 0.3333, 0.5, 0.2404], ["N", 0.5, 0.8333, 0.2404], ["N", 0.5, 0.3333, 0.2404], ["N", 0.6667, 0.6667, 0.2404], ["N", 0.8333, 1.0, 0.2404], ["N", 0.6667, 0.1667, 0.2404], ["N", 0.8333, 0.5, 0.2404], ["N", 0.0, 0.8333, 0.2404], ["N", 1.0, 0.3333, 0.2404], ["H", 0.3333, 1.0, 0.2627], ["H", 0.1667, 0.1667, 0.2627], ["H", 0.3333, 0.5, 0.2627], ["H", 0.5, 0.8333, 0.2627], ["H", 0.6667, 0.6667, 0.2627], ["H", 0.6667, 0.1667, 0.2627], ["H", 0.8333, 0.5, 0.2627], ["H", 0.0, 0.8333, 0.2627], ["H", 1.0, 0.3333, 0.2627], ["N", 0.992, 0.5659, 0.6521], ["Ti", 0.5058, 0.297, 0.6701], ["N", 0.8652, 0.9004, 0.8093], ["O", 0.3209, 0.7952, 0.9139], ["O", 0.8967, 0.0339, 0.7492], ["O", 0.8441, 0.6248, 0.7955], ["O", 0.2457, 0.1792, 0.8072], ["O", 0.1628, 0.8647, 0.651], ["N", 0.2742, 0.6158, 0.7565], ["O", 0.3788, 0.8575, 0.6999], ["O", 0.4217, 0.2314, 0.7555], ["O", 0.6033, 0.7829, 0.9631], ["O", 0.354, 0.9548, 0.7569], ["Ta", 0.1418, 0.6581, 0.9313], ["O", 0.2841, 0.1019, 0.8616], ["Ti", 0.8517, 0.0786, 0.9219], ["O", 0.1361, 0.7882, 0.703], ["O", 0.4952, 0.5233, 0.7576], ["Ti", 0.1752, 0.6563, 0.7262], ["O", 0.1857, 0.3629, 0.651], ["O", 0.5219, 0.504, 0.9595], ["Ti", 0.9196, 0.6888, 0.877], ["O", 0.0402, 0.0021, 0.9635], ["O", 0.4896, 0.9666, 0.9603], ["Ti", 0.1479, 0.37, 0.6877], ["Ti", 0.3127, 0.4666, 0.7492], ["Ti", 0.8906, 0.5111, 0.7754], ["O", 0.1426, 0.2649, 0.8598], ["O", 0.677, 0.8785, 0.6495], ["O", 0.1185, 0.5079, 0.9034], ["O", 0.5788, 0.4206, 0.7037], ["Ta", 0.8205, 0.0148, 0.7884], ["Ta", 0.9638, 0.802, 0.8104], ["O", 0.6252, 0.6841, 0.7054], ["Ta", 0.2837, 0.0712, 0.7782], ["O", 0.6503, 0.3384, 0.9608], ["O", 0.0316, 0.7901, 0.8467], ["Ti", 0.5679, 0.2635, 0.7346], ["O", 0.6754, 0.9508, 0.6996], ["Ta", 0.461, 0.1561, 0.8436], ["N", 0.5665, 0.2474, 0.9044], ["Ti", 0.7045, 0.8404, 0.8816], ["O", 0.8311, 0.0172, 0.877], ["Ta", 0.5095, 0.3347, 0.9378], ["O", 0.7119, 0.4426, 0.7515], ["O", 0.0095, 0.183, 0.6978], ["O", 0.3118, 0.677, 0.9592], ["Ti", 0.1589, 0.2837, 0.8093], ["O", 0.4682, 0.9995, 0.8654], ["Ti", 0.812, 0.2463, 0.8247], ["O", 0.522, 0.3533, 0.8477], ["Ti", 0.451, 0.8557, 0.8397], ["O", 0.1412, 0.5255, 0.6996], ["O", 0.8422, 0.1246, 0.9586], ["Ti", 0.5134, 0.9953, 0.7753], ["O", 0.5539, 0.7151, 0.9107], ["O", 0.6446, 0.9124, 0.7619], ["O", 0.2565, 0.4768, 0.8142], ["O", 0.8169, 0.345, 0.7939], ["Ta", 0.3006, 0.972, 0.6829], ["O", 0.2793, 0.7095, 0.8413], ["O", 0.4284, 0.819, 0.7985], ["O", 0.7654, 0.745, 0.7518], ["Ti", 0.6558, 0.5718, 0.7391], ["Ta", 0.6463, 0.1402, 0.8912], ["O", 0.184, 0.3202, 0.7699], ["Ta", 0.0261, 0.3333, 0.8854], ["O", 0.9608, 0.1932, 0.8052], ["O", 0.8271, 0.7058, 0.96], ["O", 0.395, 0.6979, 0.6522], ["O", 0.6229, 0.1528, 0.7511], ["Ti", 0.6775, 0.5994, 0.6788], ["O", 0.5709, 0.8091, 0.8531], ["Ti", 0.6491, 0.681, 0.9378], ["O", 0.1854, 0.0416, 0.6975], ["Ti", 0.0548, 0.0593, 0.7194], ["O", 0.9649, 0.3543, 0.8486], ["O", 0.9682, 0.0014, 0.6486], ["O", 0.0934, 0.9851, 0.9061], ["O", 0.651, 0.3179, 0.6509], ["O", 0.6345, 0.9776, 0.9122], ["Ta", 0.1938, 0.1646, 0.8881], ["O", 0.5304, 0.479, 0.6521], ["O", 0.8424, 0.1708, 0.6512], ["O", 0.8279, 0.6144, 0.6998], ["Ta", 0.9952, 0.8555, 0.9374], ["O", 0.0066, 0.5782, 0.7434], ["Ta", 0.986, 0.7004, 0.6728], ["O", 0.827, 0.5068, 0.8682], ["O", 0.8932, 0.9152, 0.703], ["O", 0.8262, 0.7008, 0.65], ["O", 0.4624, 0.9764, 0.6516], ["O", 0.2855, 0.3922, 0.7119], ["Ti", 0.4693, 0.8293, 0.9368], ["O", 0.628, 0.507, 0.9107], ["O", 0.0271, 0.5243, 0.9596], ["O", 0.1447, 0.0601, 0.7522], ["Ti", 0.6442, 0.411, 0.8784], ["O", 0.6896, 0.0573, 0.8089], ["N", 0.0105, 0.7065, 0.9122], ["Ti", 0.7336, 0.8743, 0.731], ["O", 0.3497, 0.1509, 0.6513], ["O", 0.8198, 0.8696, 0.9232], ["Ta", 0.844, 0.0256, 0.6715], ["O", 0.4689, 0.1502, 0.699], ["O", 0.0642, 0.5865, 0.798], ["Ta", 0.2476, 0.6325, 0.801], ["O", 0.7811, 0.7307, 0.8724], ["N", 0.4431, 0.0807, 0.8058], ["O", 0.3432, 0.2921, 0.9085], ["N", 0.8418, 0.2394, 0.9028], ["O", 0.3606, 0.2049, 0.961], ["N", 0.6757, 0.2312, 0.8524], ["Ti", 0.501, 0.8544, 0.6722], ["O", 0.1317, 0.8864, 0.7909], ["O", 0.0496, 0.1991, 0.9114], ["O", 0.1327, 0.8137, 0.9596]]}, "structure_after_r2scan": {"lattice_angstrom": [[9.567, 5.524, 0.0], [-9.567, 5.524, 0.0], [0.0, 0.0, 45.871]], "sites_fractional": [["Ga", 0.0002, 0.5066, 0.6147], ["Ga", 0.168, 0.8352, 0.6107], ["Ga", 0.9985, 0.0004, 0.6099], ["Ga", 0.1681, 0.3371, 0.6116], ["Ga", 0.3402, 0.6694, 0.6131], ["Ga", 0.3321, 0.1638, 0.6112], ["Ga", 0.5015, 0.4981, 0.6124], ["Ga", 0.6688, 0.8395, 0.6099], ["Ga", 0.4973, 0.0001, 0.611], ["Ga", 0.6671, 0.3331, 0.6108], ["Ga", 0.8313, 0.6685, 0.6099], ["Ga", 0.8355, 0.1706, 0.6112], ["N", 0.1721, 0.669, 0.5989], ["N", 0.3327, 0.0002, 0.5967], ["N", 0.1677, 0.1688, 0.5982], ["N", 0.3376, 0.5024, 0.5983], ["N", 0.5008, 0.8365, 0.5969], ["N", 0.4986, 0.3315, 0.5974], ["N", 0.6639, 0.6684, 0.5977], ["N", 0.8348, 0.0047, 0.5959], ["N", 0.6661, 0.1658, 0.5979], ["N", 0.8318, 0.5011, 0.5976], ["N", 0.0005, 0.8338, 0.597], ["N", 0.0016, 0.3404, 0.5987], ["Ga", 0.1676, 0.6665, 0.5559], ["Ga", 0.3334, 0.0, 0.5546], ["Ga", 0.1672, 0.1674, 0.5553], ["Ga", 0.3344, 0.5009, 0.5556], ["Ga", 0.4996, 0.8335, 0.5549], ["Ga", 0.4998, 0.3333, 0.5551], ["Ga", 0.6657, 0.6666, 0.555], ["Ga", 0.8333, 0.0008, 0.5543], ["Ga", 0.6665, 0.1662, 0.5552], ["Ga", 0.8336, 0.4999, 0.5552], ["Ga", 0.0003, 0.8334, 0.5547], ["Ga", 0.0003, 0.335, 0.5557], ["N", 0.0, 0.5, 0.5411], ["N", 0.1667, 0.8333, 0.5411], ["N", 0.0, 0.0, 0.5411], ["N", 0.1667, 0.3333, 0.5411], ["N", 0.3333, 0.6667, 0.5411], ["N", 0.3333, 0.1667, 0.5411], ["N", 0.5, 0.5, 0.5411], ["N", 0.6667, 0.8333, 0.5411], ["N", 0.5, 0.0, 0.5411], ["N", 0.6667, 0.3333, 0.5411], ["N", 0.8333, 0.6667, 0.5411], ["N", 0.8333, 0.1667, 0.5411], ["Ga", 0.0, 0.5, 0.4984], ["Ga", 0.1667, 0.8333, 0.4984], ["Ga", 0.0, 0.0, 0.4984], ["Ga", 0.1667, 0.3333, 0.4984], ["Ga", 0.3333, 0.6667, 0.4984], ["Ga", 0.3333, 0.1667, 0.4984], ["Ga", 0.5, 0.5, 0.4984], ["Ga", 0.6667, 0.8333, 0.4984], ["Ga", 0.5, 0.0, 0.4984], ["Ga", 0.6667, 0.3333, 0.4984], ["Ga", 0.8333, 0.6667, 0.4984], ["Ga", 0.8333, 0.1667, 0.4984], ["N", 0.1667, 0.6667, 0.4845], ["N", 0.3333, 1.0, 0.4845], ["N", 0.1667, 0.1667, 0.4845], ["N", 0.3333, 0.5, 0.4845], ["N", 0.5, 0.8333, 0.4845], ["N", 0.5, 0.3333, 0.4845], ["N", 0.6667, 0.6667, 0.4845], ["N", 0.8333, 1.0, 0.4845], ["N", 0.6667, 0.1667, 0.4845], ["N", 0.8333, 0.5, 0.4845], ["N", 0.0, 0.8333, 0.4845], ["N", 1.0, 0.3333, 0.4845], ["Ga", 0.1667, 0.6667, 0.4418], ["Ga", 0.3333, 1.0, 0.4418], ["Ga", 0.1667, 0.1667, 0.4418], ["Ga", 0.3333, 0.5, 0.4418], ["Ga", 0.5, 0.8333, 0.4418], ["Ga", 0.5, 0.3333, 0.4418], ["Ga", 0.6667, 0.6667, 0.4418], ["Ga", 0.8333, 1.0, 0.4418], ["Ga", 0.6667, 0.1667, 0.4418], ["Ga", 0.8333, 0.5, 0.4418], ["Ga", 0.0, 0.8333, 0.4418], ["Ga", 1.0, 0.3333, 0.4418], ["N", 0.0, 0.5, 0.4278], ["N", 0.1667, 0.8333, 0.4278], ["N", 0.0, 0.0, 0.4278], ["N", 0.1667, 0.3333, 0.4278], ["N", 0.3333, 0.6667, 0.4278], ["N", 0.3333, 0.1667, 0.4278], ["N", 0.5, 0.5, 0.4278], ["N", 0.6667, 0.8333, 0.4278], ["N", 0.5, 0.0, 0.4278], ["N", 0.6667, 0.3333, 0.4278], ["N", 0.8333, 0.6667, 0.4278], ["N", 0.8333, 0.1667, 0.4278], ["Ga", 0.0, 0.5, 0.3852], ["Ga", 0.1667, 0.8333, 0.3852], ["Ga", 0.0, 0.0, 0.3852], ["Ga", 0.1667, 0.3333, 0.3852], ["Ga", 0.3333, 0.6667, 0.3852], ["Ga", 0.3333, 0.1667, 0.3852], ["Ga", 0.5, 0.5, 0.3852], ["Ga", 0.6667, 0.8333, 0.3852], ["Ga", 0.5, 0.0, 0.3852], ["Ga", 0.6667, 0.3333, 0.3852], ["Ga", 0.8333, 0.6667, 0.3852], ["Ga", 0.8333, 0.1667, 0.3852], ["N", 0.1667, 0.6667, 0.3712], ["N", 0.3333, 1.0, 0.3712], ["N", 0.1667, 0.1667, 0.3712], ["N", 0.3333, 0.5, 0.3712], ["N", 0.5, 0.8333, 0.3712], ["N", 0.5, 0.3333, 0.3712], ["N", 0.6667, 0.6667, 0.3712], ["N", 0.8333, 1.0, 0.3712], ["N", 0.6667, 0.1667, 0.3712], ["N", 0.8333, 0.5, 0.3712], ["N", 0.0, 0.8333, 0.3712], ["N", 1.0, 0.3333, 0.3712], ["H", 0.3333, 1.0, 0.349], ["H", 0.1667, 0.1667, 0.349], ["H", 0.3333, 0.5, 0.349], ["H", 0.5, 0.8333, 0.349], ["H", 0.6667, 0.6667, 0.349], ["H", 0.6667, 0.1667, 0.349], ["H", 0.8333, 0.5, 0.349], ["H", 0.0, 0.8333, 0.349], ["H", 1.0, 0.3333, 0.349], ["Ga", 0.0025, 0.5027, 0.9985], ["Ga", 0.1645, 0.8313, 0.9996], ["Ga", 0.0002, 0.9973, 0.0019], ["Ga", 0.1658, 0.3322, 0.0062], ["Ga", 0.3313, 0.6687, 0.9991], ["Ga", 0.3354, 0.1674, 0.0002], ["Ga", 0.5027, 0.4983, 0.0004], ["Ga", 0.6601, 0.8271, 0.0016], ["Ga", 0.4992, 0.9963, 0.9989], ["Ga", 0.6668, 0.332, 0.0004], ["Ga", 0.8327, 0.6674, 0.9999], ["Ga", 0.831, 0.1579, 0.9974], ["N", 0.1664, 0.6666, 0.0145], ["N", 0.3327, 0.9988, 0.013], ["N", 0.1681, 0.1671, 0.0148], ["N", 0.3342, 0.5007, 0.0129], ["N", 0.4963, 0.8309, 0.0151], ["N", 0.501, 0.3331, 0.0153], ["N", 0.666, 0.6635, 0.015], ["N", 0.8309, 0.9945, 0.0139], ["N", 0.6684, 0.164, 0.0127], ["N", 0.8351, 0.5004, 0.013], ["N", 0.9996, 0.8304, 0.0151], ["N", 0.9961, 0.3299, 0.0126], ["Ga", 0.1667, 0.6671, 0.0563], ["Ga", 0.3333, 0.9993, 0.0559], ["Ga", 0.1674, 0.1656, 0.0575], ["Ga", 0.3354, 0.5023, 0.0567], ["Ga", 0.4992, 0.8334, 0.0568], ["Ga", 0.5004, 0.3335, 0.0569], ["Ga", 0.6673, 0.6665, 0.0569], ["Ga", 0.8326, 0.9993, 0.0564], ["Ga", 0.6666, 0.1658, 0.0557], ["Ga", 0.8337, 0.5006, 0.0559], ["Ga", 0.9999, 0.832, 0.0568], ["Ga", 0.9973, 0.3329, 0.0564], ["N", 0.0, 0.5, 0.0706], ["N", 0.1667, 0.8333, 0.0706], ["N", 0.0, 0.0, 0.0706], ["N", 0.1667, 0.3333, 0.0706], ["N", 0.3333, 0.6667, 0.0706], ["N", 0.3333, 0.1667, 0.0706], ["N", 0.5, 0.5, 0.0706], ["N", 0.6667, 0.8333, 0.0706], ["N", 0.5, 0.0, 0.0706], ["N", 0.6667, 0.3333, 0.0706], ["N", 0.8333, 0.6667, 0.0706], ["N", 0.8333, 0.1667, 0.0706], ["Ga", 0.0, 0.5, 0.1132], ["Ga", 0.1667, 0.8333, 0.1132], ["Ga", 0.0, 0.0, 0.1132], ["Ga", 0.1667, 0.3333, 0.1132], ["Ga", 0.3333, 0.6667, 0.1132], ["Ga", 0.3333, 0.1667, 0.1132], ["Ga", 0.5, 0.5, 0.1132], ["Ga", 0.6667, 0.8333, 0.1132], ["Ga", 0.5, 0.0, 0.1132], ["Ga", 0.6667, 0.3333, 0.1132], ["Ga", 0.8333, 0.6667, 0.1132], ["Ga", 0.8333, 0.1667, 0.1132], ["N", 0.1667, 0.6667, 0.1272], ["N", 0.3333, 1.0, 0.1272], ["N", 0.1667, 0.1667, 0.1272], ["N", 0.3333, 0.5, 0.1272], ["N", 0.5, 0.8333, 0.1272], ["N", 0.5, 0.3333, 0.1272], ["N", 0.6667, 0.6667, 0.1272], ["N", 0.8333, 1.0, 0.1272], ["N", 0.6667, 0.1667, 0.1272], ["N", 0.8333, 0.5, 0.1272], ["N", 0.0, 0.8333, 0.1272], ["N", 1.0, 0.3333, 0.1272], ["Ga", 0.1667, 0.6667, 0.1699], ["Ga", 0.3333, 1.0, 0.1699], ["Ga", 0.1667, 0.1667, 0.1699], ["Ga", 0.3333, 0.5, 0.1699], ["Ga", 0.5, 0.8333, 0.1699], ["Ga", 0.5, 0.3333, 0.1699], ["Ga", 0.6667, 0.6667, 0.1699], ["Ga", 0.8333, 1.0, 0.1699], ["Ga", 0.6667, 0.1667, 0.1699], ["Ga", 0.8333, 0.5, 0.1699], ["Ga", 0.0, 0.8333, 0.1699], ["Ga", 1.0, 0.3333, 0.1699], ["N", 0.0, 0.5, 0.1838], ["N", 0.1667, 0.8333, 0.1838], ["N", 0.0, 0.0, 0.1838], ["N", 0.1667, 0.3333, 0.1838], ["N", 0.3333, 0.6667, 0.1838], ["N", 0.3333, 0.1667, 0.1838], ["N", 0.5, 0.5, 0.1838], ["N", 0.6667, 0.8333, 0.1838], ["N", 0.5, 0.0, 0.1838], ["N", 0.6667, 0.3333, 0.1838], ["N", 0.8333, 0.6667, 0.1838], ["N", 0.8333, 0.1667, 0.1838], ["Ga", 0.0, 0.5, 0.2265], ["Ga", 0.1667, 0.8333, 0.2265], ["Ga", 0.0, 0.0, 0.2265], ["Ga", 0.1667, 0.3333, 0.2265], ["Ga", 0.3333, 0.6667, 0.2265], ["Ga", 0.3333, 0.1667, 0.2265], ["Ga", 0.5, 0.5, 0.2265], ["Ga", 0.6667, 0.8333, 0.2265], ["Ga", 0.5, 0.0, 0.2265], ["Ga", 0.6667, 0.3333, 0.2265], ["Ga", 0.8333, 0.6667, 0.2265], ["Ga", 0.8333, 0.1667, 0.2265], ["N", 0.1667, 0.6667, 0.2404], ["N", 0.3333, 1.0, 0.2404], ["N", 0.1667, 0.1667, 0.2404], ["N", 0.3333, 0.5, 0.2404], ["N", 0.5, 0.8333, 0.2404], ["N", 0.5, 0.3333, 0.2404], ["N", 0.6667, 0.6667, 0.2404], ["N", 0.8333, 1.0, 0.2404], ["N", 0.6667, 0.1667, 0.2404], ["N", 0.8333, 0.5, 0.2404], ["N", 0.0, 0.8333, 0.2404], ["N", 1.0, 0.3333, 0.2404], ["H", 0.3333, 1.0, 0.2627], ["H", 0.1667, 0.1667, 0.2627], ["H", 0.3333, 0.5, 0.2627], ["H", 0.5, 0.8333, 0.2627], ["H", 0.6667, 0.6667, 0.2627], ["H", 0.6667, 0.1667, 0.2627], ["H", 0.8333, 0.5, 0.2627], ["H", 0.0, 0.8333, 0.2627], ["H", 1.0, 0.3333, 0.2627], ["N", 0.9939, 0.5614, 0.6528], ["Ti", 0.506, 0.2923, 0.6703], ["N", 0.8685, 0.8957, 0.8096], ["O", 0.325, 0.7923, 0.914], ["O", 0.8984, 0.0302, 0.7495], ["O", 0.8433, 0.6181, 0.7957], ["O", 0.2498, 0.1772, 0.8074], ["O", 0.1609, 0.8612, 0.6511], ["N", 0.2765, 0.6137, 0.7568], ["O", 0.3816, 0.8567, 0.6998], ["O", 0.4258, 0.2286, 0.7554], ["O", 0.6039, 0.7777, 0.9635], ["O", 0.3559, 0.9517, 0.7574], ["Ta", 0.1445, 0.657, 0.9312], ["O", 0.2868, 0.1015, 0.8623], ["Ti", 0.8571, 0.0792, 0.9218], ["O", 0.1377, 0.7833, 0.7031], ["O", 0.4949, 0.519, 0.7568], ["Ti", 0.1753, 0.6514, 0.7269], ["O", 0.1864, 0.3586, 0.651], ["O", 0.5218, 0.5, 0.96], ["Ti", 0.9234, 0.6867, 0.8766], ["O", 0.0393, 0.9989, 0.9636], ["O", 0.4986, 0.9657, 0.9599], ["Ti", 0.1501, 0.3655, 0.6879], ["Ti", 0.3139, 0.4651, 0.7481], ["Ti", 0.8913, 0.5062, 0.7757], ["O", 0.1457, 0.2652, 0.8606], ["O", 0.6765, 0.8752, 0.6497], ["O", 0.1192, 0.5085, 0.9034], ["O", 0.5796, 0.4161, 0.7035], ["Ta", 0.8228, 0.0102, 0.7889], ["Ta", 0.9666, 0.7967, 0.8101], ["O", 0.6262, 0.6802, 0.7054], ["Ta", 0.2856, 0.0683, 0.778], ["O", 0.6512, 0.3357, 0.961], ["O", 0.0355, 0.7897, 0.8464], ["Ti", 0.5713, 0.2581, 0.7345], ["O", 0.6776, 0.9468, 0.6999], ["Ta", 0.4626, 0.1555, 0.8438], ["N", 0.5699, 0.2454, 0.9051], ["Ti", 0.7109, 0.8399, 0.882], ["O", 0.8457, 0.0123, 0.8774], ["Ta", 0.5095, 0.3315, 0.9382], ["O", 0.7138, 0.4375, 0.7512], ["O", 0.0089, 0.1805, 0.6978], ["O", 0.3155, 0.6758, 0.9593], ["Ti", 0.163, 0.2816, 0.8082], ["O", 0.469, 0.9984, 0.8652], ["Ti", 0.8134, 0.2421, 0.8252], ["O", 0.5274, 0.3523, 0.8483], ["Ti", 0.4557, 0.8559, 0.8399], ["O", 0.142, 0.5181, 0.7009], ["O", 0.8444, 0.1222, 0.9587], ["Ti", 0.5151, 0.9933, 0.7759], ["O", 0.554, 0.712, 0.9112], ["O", 0.6475, 0.9069, 0.7625], ["O", 0.2604, 0.4744, 0.8142], ["O", 0.8188, 0.3398, 0.794], ["Ta", 0.3004, 0.9679, 0.683], ["O", 0.2839, 0.7075, 0.8416], ["O", 0.4312, 0.8168, 0.7988], ["O", 0.7684, 0.74, 0.7515], ["Ti", 0.6576, 0.5665, 0.739], ["Ta", 0.6473, 0.1366, 0.8913], ["O", 0.1862, 0.3178, 0.7691], ["Ta", 0.0309, 0.334, 0.8851], ["O", 0.9654, 0.1883, 0.8051], ["O", 0.8277, 0.7016, 0.9602], ["O", 0.3931, 0.6946, 0.6523], ["O", 0.626, 0.1477, 0.751], ["Ti", 0.6771, 0.5937, 0.679], ["O", 0.5779, 0.8127, 0.8535], ["Ti", 0.6503, 0.6754, 0.9377], ["O", 0.186, 0.0364, 0.6981], ["Ti", 0.0564, 0.0582, 0.7197], ["O", 0.9672, 0.3521, 0.8483], ["O", 0.9665, 0.9962, 0.6489], ["O", 0.0908, 0.9831, 0.9063], ["O", 0.6516, 0.3154, 0.651], ["O", 0.6429, 0.9743, 0.9112], ["Ta", 0.1945, 0.1625, 0.8884], ["O", 0.529, 0.4749, 0.6522], ["O", 0.8418, 0.1674, 0.6514], ["O", 0.828, 0.6113, 0.7003], ["Ta", 0.9958, 0.8526, 0.9375], ["O", 0.0062, 0.573, 0.7435], ["Ta", 0.9866, 0.6952, 0.6732], ["O", 0.8322, 0.5035, 0.8691], ["O", 0.8952, 0.9138, 0.7032], ["O", 0.8267, 0.6949, 0.6502], ["O", 0.4632, 0.9734, 0.6516], ["O", 0.2871, 0.3823, 0.7115], ["Ti", 0.4738, 0.8243, 0.9368], ["O", 0.6286, 0.5044, 0.9115], ["O", 0.0311, 0.5219, 0.9595], ["O", 0.1471, 0.0599, 0.7524], ["Ti", 0.6491, 0.4107, 0.8791], ["O", 0.693, 0.0526, 0.8098], ["N", 0.0128, 0.7055, 0.9125], ["Ti", 0.7354, 0.8696, 0.7314], ["O", 0.3491, 0.1486, 0.6515], ["O", 0.8188, 0.8623, 0.9235], ["Ta", 0.844, 0.0229, 0.6718], ["O", 0.4693, 0.1458, 0.6988], ["O", 0.0681, 0.5863, 0.7983], ["Ta", 0.2505, 0.6301, 0.8017], ["O", 0.781, 0.723, 0.8727], ["N", 0.4475, 0.0812, 0.8058], ["O", 0.3445, 0.2883, 0.9092], ["N", 0.8441, 0.2357, 0.902], ["O", 0.3615, 0.2016, 0.9614], ["N", 0.6773, 0.2278, 0.8528], ["Ti", 0.5014, 0.8508, 0.6722], ["O", 0.135, 0.8842, 0.7906], ["O", 0.0534, 0.2034, 0.9123], ["O", 0.1348, 0.8119, 0.9595]]}, "definitions": "The barrier for holes is the channel's valence edge less the insulator's, and that for electrons is the insulator's conduction edge less the channel's. By our own rule, the glass's valence edge passes over one filled level for every 20 anions, which in oxides usually puts it 0.2 to 0.7 eV under the highest, and with nitrogen can put it further. Its conduction edge passes over up to as many empty levels that are spread over fewer than ten atoms.", "run_times": ["r²SCAN and HSE06 on the channel's crystal (4 atoms): 11 s on 16 vCPUs (Intel Xeon).", "melt, quench and vibrations of the glass with PET-MAD, 6 runs (102 atoms): 1,533 to 1,703 s each on 4 vCPUs (AMD EPYC).", "r²SCAN relaxation of the glass in the DFT code, 6 runs (102 atoms): 271 to 496 s each on 16 vCPUs (AMD EPYC, Intel Xeon).", "levels of the glass in the DFT code, once with HSE06 and twice with dielectric-dependent PBE0, 6 runs (102 atoms): 257 to 975 s each on 16 vCPUs (AMD EPYC, Intel Xeon).", "melt and quench of the insulator on the channel with PET-MAD, 10 runs (285 atoms): 601 to 1,487 s each on 16 vCPUs (AMD EPYC, Intel Xeon).", "r²SCAN relaxation of the stack in the DFT code, 10 runs (375 atoms): 484 to 1,054 s each on 16 vCPUs (AMD EPYC, Intel Xeon)."]}